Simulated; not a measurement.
{"material": "amorphous SiO₂/largely crystalline HfO₂ with an oxide layer of 50% Nb and 50% Tm", "family": "dipole layers between amorphous silica and largely crystalline hafnia", "design": {"dopant": "Tm", "codopant": "Nb", "share": 50}, "added_cations_1e14_per_cm2": {"Nb": 3.63, "Tm": 3.63}, "method": "Learned potentials made this structure. NEP89 quenched the two films, and PET-MAD relaxed them, and then, with every mass set to 25 u, melted the middle of the stack at 5000 K, held it at 3200 K for 4.5 ps, cooled it to 1400 K in 9 ps and then to 100 K, and relaxed it. r²SCAN in our DFT code at 500 eV (PAW, Γ point, dipole correction) then relaxed it for up to 12 steps, towards 0.12 eV/Å. Atoms tagged 0 stayed where the potentials put them, and those tagged 2 moved as one body. The undoped stacks' and crystalline oxides' values were calculated beforehand in our DFT code, with the same PAW files. A threshold shift is the vacuum step of a blank, which is the same stack with a layer of HfO₂, less this stack's. The learned potential is poor for open 4f shells, so it melted Lu in place of Tm, and only the DFT relaxation tells the two apart. There Tm is trivalent, with its 4f electrons held in the core, so their levels are left out of the gap.", "check_against_measurements": "This method missed its check: for six elements, differences between mean shifts were 0.32 V off, where 0.25 was allowed and predicting no change gives 0.44. That supports a large change's direction, and not its size. The other quantities are unchecked. No measured shift was compared for Nb. No measured shift was compared for Tm.", "limits": "There is no silicon channel, gate metal or fixed charge, and the layer was put at the interface by hand. The potentials have no explicit long-range electrostatics. PET-MAD's energies favour large dipoles more than r²SCAN's do, so it probably exaggerates differences between layers. The slab's free faces can set its gap. The melt's height is fixed by an assumed volume for each oxide, which the added thickness mostly repeats.", "note": "This is one small glass. Its step scatters from glass to glass by 0.6 to 1.2 V, depending on the layer, so only the mean of many is a prediction. A state's shares are as our DFT code divides it among the atoms, and another division would give other shares.", "caution": "Some of these results are doubtful; see the notes after them.", "zero_of_the_shifts": "The blank only adds HfO₂ to HfO₂, which should shift nothing, yet its vacuum step lies 0.26 ± 0.05 V from that of the stack with no layer, for an unknown cause. So the zero of these shifts is unsure by about that much, and those from the blank were mostly more negative than the measured ones. This layer's mean shift is negative from the blank and positive from the stack with no layer, so the calculation doesn't show which way it moves a threshold.", "threshold_shift_of_all_cells_V": {"mean": -0.153, "standard_error": 0.073, "cells": 128, "mean_from_the_stack_with_no_layer": 0.112}, "r2SCAN": {"vacuum_step_hafnia_less_silica_eV": -0.264, "slab_gap_eV": 2.883, "highest_filled_state_shares": {"O": 0.94, "Si": 0.0, "Hf": 0.05, "Nb": 0.01, "Tm": 0.0}, "lowest_empty_state_shares": {"O": 0.35, "Si": 0.01, "Hf": 0.01, "Nb": 0.61, "Tm": 0.02}, "threshold_shift_V": -1.118, "largest_force_left_eV_per_angstrom": 0.09, "dopants": {"Nb": {"effective_coordination_number": 4.54, "oxygen_bond_angstrom": 1.91, "share_of_its_oxygens_on_Si": 0.22, "share_of_its_oxygens_on_Hf": 0.61}, "Tm": {"effective_coordination_number": 4.76, "oxygen_bond_angstrom": 2.183, "share_of_its_oxygens_on_Si": 0.44, "share_of_its_oxygens_on_Hf": 0.44}}, "Si_O_Si_bridges": 44, "oxygens_on_one_Si": 8, "O_O_bonds": 0}, "structure_from_the_learned_potentials": {"cell_angstrom": [10.5, 10.5, 30.0], "elements": "O O O O O O O O Si O Si O O O Si O Si O O Si O Si O O Si Si Si O O O Si O O O Si O Si O O O Si O O O O O O O O Si Si Si Si O Si O O O O Si O O Si O Si O Si O O O Si Si Hf O O Hf Hf O O O O Hf O O O O O Hf O Hf O O O O Hf O O Hf O Hf O Hf O O O O O O Hf O O O O Hf Hf Hf O Hf O O Hf O O O Hf O Hf O O O Hf Hf O O Hf O Hf O O O Hf O Hf O O Nb O O Tm O O Tm O O O Nb O Nb O O Tm O O Nb Tm O O O", "tags": "001010101101101100101000000111100101010101101000101000101111001110101011212122221212212111121121211212122211222212112122112122122122112111121211111111111111111111111111", "positions_angstrom": [[5.346, 7.885, 5.795], [6.791, 5.822, 6.196], [3.402, 6.525, 12.673], [0.037, 2.566, 7.011], [5.562, 4.845, 12.463], [3.437, 4.273, 8.43], [7.568, 3.231, 12.484], [1.665, 0.792, 6.043], [2.371, 9.812, 11.968], [8.951, 1.31, 13.173], [1.586, 2.216, 6.805], [7.422, 4.892, 10.393], [9.458, 7.508, 10.701], [2.336, 8.826, 7.542], [7.616, 0.602, 9.815], [1.808, 3.549, 10.333], [7.77, 0.373, 6.644], [4.191, 5.452, 6.172], [6.194, 9.701, 14.344], [1.474, 7.513, 8.018], [6.079, 0.488, 10.342], [8.383, 5.905, 6.465], [7.542, 0.557, 8.24], [5.347, 9.317, 7.992], [9.937, 8.491, 6.255], [5.214, 8.133, 9.106], [2.143, 9.734, 6.181], [2.649, 5.379, 14.828], [3.465, 8.904, 12.872], [4.238, 7.951, 10.404], [8.852, 2.377, 11.959], [5.153, 6.782, 8.191], [8.458, 3.424, 8.331], [5.066, 1.38, 12.519], [2.932, 2.97, 9.245], [3.399, 10.478, 10.883], [5.375, 6.476, 6.594], [8.636, 9.874, 10.076], [8.534, 5.994, 8.091], [1.266, 8.61, 11.626], [9.028, 3.075, 6.833], [7.83, 7.708, 14.48], [10.012, 4.74, 9.801], [8.937, 9.77, 6.345], [0.795, 5.818, 11.669], [9.098, 7.178, 5.719], [3.725, 9.862, 5.74], [1.899, 6.135, 7.238], [8.431, 1.84, 10.508], [8.52, 4.809, 9.201], [4.3, 7.686, 12.014], [2.922, 4.879, 6.999], [5.168, 9.394, 6.363], [10.449, 7.977, 7.71], [8.133, 6.113, 14.393], [0.84, 8.941, 5.476], [6.756, 8.056, 9.876], [10.27, 3.244, 11.966], [7.315, 1.266, 16.047], [0.542, 4.344, 10.953], [6.382, 10.398, 5.93], [2.355, 1.893, 8.192], [0.574, 7.297, 10.92], [4.144, 2.313, 10.086], [6.891, 8.548, 13.445], [8.192, 1.866, 6.136], [4.671, 1.067, 11.019], [2.261, 3.598, 6.208], [1.478, 7.171, 9.578], [8.988, 4.465, 5.981], [8.128, 8.486, 10.684], [7.057, 4.726, 11.983], [3.824, 2.423, 24.098], [10.008, 2.032, 17.843], [2.535, 4.176, 24.468], [5.31, 2.392, 16.901], [1.158, 4.175, 22.999], [0.036, 9.426, 22.702], [7.816, 5.918, 22.508], [7.81, 9.42, 22.507], [7.843, 8.965, 12.224], [3.82, 9.423, 24.099], [4.585, 2.424, 19.12], [5.289, 5.924, 22.701], [4.975, 7.673, 24.52], [8.971, 0.765, 19.957], [2.562, 9.424, 22.516], [0.982, 9.29, 16.776], [6.904, 5.504, 15.286], [1.466, 2.45, 16.873], [4.876, 0.386, 17.216], [7.78, 7.672, 24.46], [6.494, 0.63, 20.885], [1.875, 2.269, 18.836], [1.158, 7.676, 23.0], [8.761, 7.612, 20.16], [2.53, 0.674, 24.47], [7.91, 9.327, 20.386], [6.239, 8.072, 20.848], [3.826, 5.923, 24.096], [7.043, 9.823, 18.632], [6.409, 4.175, 22.994], [1.36, 3.69, 20.812], [10.221, 7.676, 24.524], [4.976, 4.174, 24.521], [2.532, 7.676, 24.472], [8.378, 5.356, 17.963], [3.357, 6.129, 19.506], [9.069, 9.423, 24.091], [2.566, 5.927, 22.515], [0.038, 2.426, 22.702], [5.285, 9.426, 22.704], [6.686, 4.168, 20.92], [9.071, 2.424, 24.092], [2.331, 9.724, 20.254], [8.416, 0.701, 17.6], [4.972, 0.675, 24.523], [3.041, 2.54, 20.426], [7.779, 0.676, 24.456], [10.219, 0.674, 24.52], [0.048, 2.224, 19.845], [3.35, 2.63, 16.511], [7.782, 4.177, 24.469], [4.105, 9.1, 19.267], [6.402, 0.675, 22.991], [7.813, 2.432, 22.508], [5.231, 0.423, 19.234], [0.041, 5.926, 22.707], [10.223, 4.173, 24.522], [1.166, 0.793, 20.891], [1.156, 0.675, 22.998], [9.07, 5.922, 24.094], [1.606, 10.028, 18.444], [10.419, 5.665, 19.759], [6.405, 7.675, 22.99], [5.487, 4.44, 17.199], [5.0, 7.29, 19.476], [2.915, 8.974, 15.642], [1.44, 7.896, 20.691], [2.564, 2.421, 22.517], [8.364, 5.62, 20.15], [5.286, 2.426, 22.703], [7.423, 2.45, 20.38], [9.073, 3.562, 20.171], [8.055, 5.719, 12.821], [0.844, 5.238, 15.537], [5.772, 7.666, 12.643], [3.73, 0.645, 20.66], [0.432, 1.511, 13.971], [1.624, 0.441, 12.765], [9.57, 9.673, 16.978], [4.844, 4.855, 14.423], [9.509, 5.615, 15.047], [1.205, 7.459, 17.83], [6.469, 5.951, 19.307], [2.846, 7.404, 14.454], [4.541, 7.058, 15.119], [1.449, 6.519, 19.368], [1.048, 0.724, 15.813], [5.706, 7.488, 17.504], [5.024, 9.064, 16.151], [0.774, 3.373, 14.991], [6.892, 1.983, 18.483], [6.716, 5.765, 17.344], [6.645, 1.432, 13.95], [5.526, 2.914, 14.941], [1.054, 7.278, 15.149], [1.117, 4.655, 17.223]]}, "structure_after_r2SCAN": {"cell_angstrom": [10.5, 10.5, 30.0], "elements": "O O O O O O O O Si O Si O O O Si O Si O O Si O Si O O Si Si Si O O O Si O O O Si O Si O O O Si O O O O O O O O Si Si Si Si O Si O O O O Si O O Si O Si O Si O O O Si Si Hf O O Hf Hf O O O O Hf O O O O O Hf O Hf O O O O Hf O O Hf O Hf O Hf O O O O O O Hf O O O O Hf Hf Hf O Hf O O Hf O O O Hf O Hf O O O Hf Hf O O Hf O Hf O O O Hf O Hf O O Nb O O Tm O O Tm O O O Nb O Nb O O Tm O O Nb Tm O O O", "tags": "001010101101101100101000000111100101010101101000101000101111001110101011212122221212212111121121211212122211222212112122112122122122112111121211111111111111111111111111", "positions_angstrom": [[5.346, 7.885, 5.795], [6.791, 5.822, 6.196], [3.334, 6.506, 12.591], [0.037, 2.566, 7.011], [5.498, 4.842, 12.395], [3.437, 4.273, 8.43], [7.517, 3.24, 12.429], [1.665, 0.792, 6.043], [2.363, 9.804, 11.89], [8.896, 1.306, 13.104], [1.586, 2.216, 6.805], [7.392, 4.887, 10.35], [9.442, 7.499, 10.688], [2.336, 8.826, 7.542], [7.598, 0.59, 9.812], [1.804, 3.542, 10.331], [7.77, 0.373, 6.644], [4.191, 5.452, 6.172], [6.119, 9.697, 14.262], [1.474, 7.513, 8.018], [6.064, 0.462, 10.33], [8.383, 5.905, 6.465], [7.542, 0.557, 8.24], [5.347, 9.317, 7.992], [9.937, 8.491, 6.255], [5.214, 8.133, 9.106], [2.143, 9.734, 6.181], [2.527, 5.402, 14.782], [3.443, 8.901, 12.805], [4.219, 7.941, 10.372], [8.807, 2.39, 11.917], [5.153, 6.782, 8.191], [8.458, 3.424, 8.331], [4.96, 1.32, 12.481], [2.932, 2.97, 9.245], [3.373, 10.444, 10.77], [5.375, 6.476, 6.594], [8.633, 9.874, 10.068], [8.534, 5.994, 8.091], [1.24, 8.6, 11.604], [9.028, 3.075, 6.833], [7.785, 7.71, 14.433], [10.016, 4.744, 9.779], [8.937, 9.77, 6.345], [0.767, 5.808, 11.663], [9.098, 7.178, 5.719], [3.725, 9.862, 5.74], [1.899, 6.135, 7.238], [8.397, 1.848, 10.469], [8.52, 4.809, 9.201], [4.264, 7.66, 11.979], [2.922, 4.879, 6.999], [5.168, 9.394, 6.363], [10.449, 7.977, 7.71], [8.038, 6.109, 14.324], [0.84, 8.941, 5.476], [6.752, 8.056, 9.859], [10.232, 3.24, 11.924], [7.198, 1.257, 15.925], [0.534, 4.341, 10.939], [6.382, 10.398, 5.93], [2.355, 1.893, 8.192], [0.555, 7.283, 10.907], [4.151, 2.306, 10.058], [6.84, 8.541, 13.402], [8.192, 1.866, 6.136], [4.632, 1.032, 10.97], [2.261, 3.598, 6.208], [1.465, 7.152, 9.57], [8.988, 4.465, 5.981], [8.119, 8.484, 10.672], [6.994, 4.734, 11.935], [3.563, 2.407, 23.925], [9.846, 2.032, 17.703], [2.274, 4.16, 24.295], [5.17, 2.414, 16.778], [0.898, 4.159, 22.825], [-0.225, 9.409, 22.528], [7.555, 5.902, 22.334], [7.55, 9.404, 22.334], [7.807, 8.977, 12.197], [3.56, 9.407, 23.926], [4.422, 2.428, 18.998], [5.028, 5.908, 22.527], [4.714, 7.657, 24.346], [8.753, 0.754, 19.776], [2.301, 9.407, 22.342], [0.806, 9.282, 16.637], [6.768, 5.514, 15.147], [1.341, 2.461, 16.782], [4.679, 0.423, 17.061], [7.519, 7.656, 24.286], [6.27, 0.612, 20.715], [1.719, 2.211, 18.717], [0.897, 7.66, 22.827], [8.532, 7.6, 20.052], [2.269, 0.657, 24.297], [7.684, 9.317, 20.23], [5.998, 8.078, 20.678], [3.565, 5.907, 23.923], [6.843, 9.806, 18.458], [6.149, 4.158, 22.82], [1.152, 3.691, 20.626], [9.96, 7.66, 24.35], [4.716, 4.158, 24.348], [2.271, 7.66, 24.298], [8.194, 5.326, 17.825], [3.164, 6.088, 19.322], [8.808, 9.407, 23.918], [2.305, 5.911, 22.342], [-0.222, 2.409, 22.529], [5.024, 9.409, 22.53], [6.431, 4.146, 20.743], [8.81, 2.408, 23.918], [2.112, 9.695, 20.111], [8.264, 0.681, 17.488], [4.711, 0.658, 24.35], [2.873, 2.556, 20.288], [7.518, 0.66, 24.283], [9.958, 0.658, 24.347], [-0.145, 2.218, 19.701], [3.21, 2.688, 16.388], [7.521, 4.16, 24.296], [3.881, 9.087, 19.093], [6.141, 0.659, 22.818], [7.552, 2.416, 22.335], [5.012, 0.406, 19.078], [-0.219, 5.91, 22.534], [9.963, 4.156, 24.349], [0.914, 0.744, 20.731], [0.895, 0.659, 22.825], [8.81, 5.906, 23.921], [1.367, 9.997, 18.31], [10.189, 5.678, 19.619], [6.144, 7.659, 22.817], [5.312, 4.474, 17.018], [4.775, 7.275, 19.31], [2.748, 8.958, 15.524], [1.229, 7.853, 20.497], [2.303, 2.405, 22.343], [8.153, 5.603, 20.034], [5.026, 2.409, 22.529], [7.203, 2.444, 20.219], [8.858, 3.547, 20.042], [7.997, 5.737, 12.743], [0.718, 5.246, 15.489], [5.736, 7.641, 12.602], [3.494, 0.646, 20.484], [0.405, 1.533, 13.862], [1.621, 0.453, 12.657], [9.397, 9.674, 16.797], [4.722, 4.857, 14.367], [9.379, 5.571, 15.004], [1.006, 7.421, 17.658], [6.288, 5.969, 19.159], [2.713, 7.393, 14.354], [4.412, 7.076, 15.024], [1.248, 6.454, 19.19], [0.956, 0.733, 15.708], [5.512, 7.499, 17.379], [4.882, 9.085, 16.041], [0.687, 3.412, 14.888], [6.699, 1.971, 18.316], [6.555, 5.79, 17.22], [6.591, 1.431, 13.876], [5.413, 2.902, 14.818], [0.896, 7.254, 14.98], [0.997, 4.646, 17.178]]}, "notes_on_the_results": {"known_limit": "Where our DFT code holds a lanthanide's 4f shell in the core, it uses pslibrary's PAW files with an added f projector. That projector was set by agreement with VASP, so a repeat in VASP isn't wholly independent. "}, "run_times": ["melt and quench of 2 cells with the learned potential PET-MAD, 64 runs (168 atoms): 2,195 to 6,364 s each on 4 vCPUs (AMD EPYC, Intel Xeon).", "r²SCAN relaxation in our DFT code, 128 runs (168 atoms): 156 to 834 s each on 16 vCPUs (AMD EPYC, Intel Xeon).", "HSE06 single point in our DFT code, 4 runs (168 atoms): 662 to 961 s each on 16 vCPUs (AMD EPYC)."]}